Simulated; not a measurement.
{"formula": "C19H15FeNO3", "space_group": "P-1", "property": "electric field gradients and quadrupole couplings", "method": {"name": "r²SCAN+rVV10", "program": "dft", "known_error": "In our tests on 74 crystals, 83 quadrupole couplings of various elements lay typically 10% from the measured ones, and within 25% four times in five, though small ones can be far off."}, "notes": ["The gradients are for atoms at rest. Vzz is the tensor's principal value of largest size. A coupling is the size of eQVzz/h, for the isotope's tabulated quadrupole moment Q (Stone, IAEA, INDC(NDS)-0833, 2021). A site's number counts its element's sites in the structure's order.", "Our tests had no ²H, and no ¹⁴N in a molecule. Where water or a CH₃, NH₃ or NH₄ group turns, a measured coupling is an average, and can be far smaller."], "caution": "The crystal's structure or ground state is in some doubt; see the notes after the results.", "structure": {"cell": {"a": 5.777, "b": 10.577, "c": 12.338, "alpha": 77.98, "beta": 81.91, "gamma": 83.93}, "sites": [["N", "2i", 0.0619, 0.1259, 0.0469], ["H", "2i", 0.0342, 0.2922, 0.8151], ["H", "2i", 0.045, 0.7666, 0.5397], ["H", "2i", 0.0625, 0.4305, 0.6025], ["H", "2i", 0.0993, 0.551, 0.9091], ["H", "2i", 0.1448, 0.6856, 0.6987], ["H", "2i", 0.2142, 0.937, 0.7617], ["H", "2i", 0.3247, 0.0414, 0.5738], ["H", "2i", 0.3165, 0.828, 0.4182], ["H", "2i", 0.3582, 0.4334, 0.0083], ["H", "2i", 0.3751, 0.4702, 0.4366], ["H", "2i", 0.3288, 0.4498, 0.7483], ["H", "2i", 0.4143, 0.698, 0.0972], ["H", "2i", 0.3956, 0.1261, 0.7481], ["H", "2i", 0.4004, 0.7093, 0.8308], ["H", "2i", 0.4917, 0.02, 0.0798], ["Fe", "2i", 0.236, 0.4702, 0.2301], ["C", "2i", 0.0183, 0.3276, 0.2469], ["C", "2i", 0.0266, 0.9383, 0.3397], ["C", "2i", 0.0368, 0.9806, 0.7582], ["C", "2i", 0.0418, 0.3971, 0.1347], ["C", "2i", 0.0956, 0.5852, 0.3399], ["C", "2i", 0.1094, 0.6578, 0.2281], ["C", "2i", 0.1248, 0.1825, 0.4731], ["C", "2i", 0.1315, 0.0448, 0.1498], ["C", "2i", 0.1539, 0.0942, 0.5667], ["C", "2i", 0.2493, 0.2754, 0.2731], ["C", "2i", 0.2614, 0.8882, 0.3423], ["C", "2i", 0.284, 0.3891, 0.091], ["C", "2i", 0.3167, 0.208, 0.3818], ["C", "2i", 0.3276, 0.5343, 0.3613], ["C", "2i", 0.349, 0.6518, 0.1807], ["C", "2i", 0.3635, 0.9959, 0.1518], ["C", "2i", 0.4127, 0.3146, 0.1758], ["C", "2i", 0.4257, 0.916, 0.2494], ["C", "2i", 0.4843, 0.5755, 0.2629], ["O", "2i", 0.1475, 0.8409, 0.9575], ["O", "2i", 0.2155, 0.1562, 0.9688], ["O", "2i", 0.4755, 0.8256, 0.606]], "relaxed_in": "r²SCAN+rVV10", "starting_structure": "a measured one from the Crystallography Open Database"}, "values": {"sites": {"N": {"Vzz_1e21_V_per_m2": -2.59, "asymmetry": 0.02, "Vzz_axis": "at 62° to its shortest bond (to O)", "isotope": "14N", "quadrupole_coupling_size_MHz": 1.28, "highest_NQR_line_MHz": 0.964}, "H1": {"Vzz_1e21_V_per_m2": 2.88, "asymmetry": 0.05, "isotope": "2H", "quadrupole_coupling_size_MHz": 0.199, "highest_NQR_line_MHz": 0.152}, "H2": {"Vzz_1e21_V_per_m2": 2.88, "asymmetry": 0.09, "isotope": "2H", "quadrupole_coupling_size_MHz": 0.199, "highest_NQR_line_MHz": 0.154}, "H3": {"Vzz_1e21_V_per_m2": 3.0, "asymmetry": 0.06, "isotope": "2H", "quadrupole_coupling_size_MHz": 0.207, "highest_NQR_line_MHz": 0.159}, "H4": {"Vzz_1e21_V_per_m2": 3.01, "asymmetry": 0.06, "isotope": "2H", "quadrupole_coupling_size_MHz": 0.208, "highest_NQR_line_MHz": 0.159}, "H5": {"Vzz_1e21_V_per_m2": 2.87, "asymmetry": 0.07, "isotope": "2H", "quadrupole_coupling_size_MHz": 0.198, "highest_NQR_line_MHz": 0.152}, "H6": {"Vzz_1e21_V_per_m2": 2.83, "asymmetry": 0.05, "isotope": "2H", "quadrupole_coupling_size_MHz": 0.195, "highest_NQR_line_MHz": 0.149}, "H7": {"Vzz_1e21_V_per_m2": 2.72, "asymmetry": 0.05, "isotope": "2H", "quadrupole_coupling_size_MHz": 0.188, "highest_NQR_line_MHz": 0.143}, "H8": {"Vzz_1e21_V_per_m2": 2.8, "asymmetry": 0.07, "isotope": "2H", "quadrupole_coupling_size_MHz": 0.194, "highest_NQR_line_MHz": 0.149}, "H9": {"Vzz_1e21_V_per_m2": 2.96, "asymmetry": 0.06, "isotope": "2H", "quadrupole_coupling_size_MHz": 0.205, "highest_NQR_line_MHz": 0.157}, "H10": {"Vzz_1e21_V_per_m2": 2.96, "asymmetry": 0.06, "isotope": "2H", "quadrupole_coupling_size_MHz": 0.205, "highest_NQR_line_MHz": 0.157}, "H11": {"Vzz_1e21_V_per_m2": 2.93, "asymmetry": 0.05, "isotope": "2H", "quadrupole_coupling_size_MHz": 0.203, "highest_NQR_line_MHz": 0.155}, "H12": {"Vzz_1e21_V_per_m2": 2.95, "asymmetry": 0.04, "isotope": "2H", "quadrupole_coupling_size_MHz": 0.204, "highest_NQR_line_MHz": 0.155}, "H13": {"Vzz_1e21_V_per_m2": 2.89, "asymmetry": 0.05, "isotope": "2H", "quadrupole_coupling_size_MHz": 0.2, "highest_NQR_line_MHz": 0.152}, "H14": {"Vzz_1e21_V_per_m2": 2.97, "asymmetry": 0.05, "isotope": "2H", "quadrupole_coupling_size_MHz": 0.205, "highest_NQR_line_MHz": 0.156}, "H15": {"Vzz_1e21_V_per_m2": 2.89, "asymmetry": 0.04, "isotope": "2H", "quadrupole_coupling_size_MHz": 0.2, "highest_NQR_line_MHz": 0.152}, "Fe": {"Vzz_1e21_V_per_m2": 10.6, "asymmetry": 0.21}, "C1": {"Vzz_1e21_V_per_m2": 1.91, "asymmetry": 0.45}, "C2": {"Vzz_1e21_V_per_m2": 2.71, "asymmetry": 0.17}, "C3": {"Vzz_1e21_V_per_m2": 3.32, "asymmetry": 0.18}, "C4": {"Vzz_1e21_V_per_m2": 1.99, "asymmetry": 0.2}, "C5": {"Vzz_1e21_V_per_m2": 1.88, "asymmetry": 0.22}, "C6": {"Vzz_1e21_V_per_m2": 2.19, "asymmetry": 0.4}, "C7": {"Vzz_1e21_V_per_m2": 2.44, "asymmetry": 0.45}, "C8": {"Vzz_1e21_V_per_m2": -3.08, "asymmetry": 0.73}, "C9": {"Vzz_1e21_V_per_m2": 3.96, "asymmetry": 0.39}, "C10": {"Vzz_1e21_V_per_m2": 1.56, "asymmetry": 0.23}, "C11": {"Vzz_1e21_V_per_m2": 3.67, "asymmetry": 0.1}, "C12": {"Vzz_1e21_V_per_m2": 2.05, "asymmetry": 0.19}, "C13": {"Vzz_1e21_V_per_m2": 4.46, "asymmetry": 0.21}, "C14": {"Vzz_1e21_V_per_m2": 1.99, "asymmetry": 0.15}, "C15": {"Vzz_1e21_V_per_m2": 2.2, "asymmetry": 0.37}, "C16": {"Vzz_1e21_V_per_m2": 3.53, "asymmetry": 0.25}, "C17": {"Vzz_1e21_V_per_m2": 2.04, "asymmetry": 0.43}, "C18": {"Vzz_1e21_V_per_m2": 3.03, "asymmetry": 0.09}, "C19": {"Vzz_1e21_V_per_m2": 2.0, "asymmetry": 0.29}, "O1": {"Vzz_1e21_V_per_m2": -22.3, "asymmetry": 0.66, "isotope": "17O", "quadrupole_coupling_size_MHz": 13.8, "highest_NQR_line_MHz": 3.87}, "O2": {"Vzz_1e21_V_per_m2": -22.1, "asymmetry": 0.68, "isotope": "17O", "quadrupole_coupling_size_MHz": 13.7, "highest_NQR_line_MHz": 3.82}, "O3": {"Vzz_1e21_V_per_m2": -16.7, "asymmetry": 0.03, "isotope": "17O", "quadrupole_coupling_size_MHz": 10.3, "highest_NQR_line_MHz": 3.1}}}, "ground_state": {"method": "r²SCAN+rVV10", "program": "dft", "energy_above_hull_meV_per_atom": 317, "magnetic_order": "none"}, "notes_on_the_results": {"notes": ["By Löwdin's projections, N's p orbital along the axis of Vzz holds 1.13 electrons, and the two across it 1.06 each on average. These counts move charge from anions to cations, so they compare only between sites with like neighbours, and to about 0.03 electron. In our tests an imbalance of under 0.2 electron followed the gradient poorly.", "The remaining notes are on the crystal's structure and ground state.", "Its volume ends 6% smaller than in the measured structure from which it began. The calculation leaves out thermal and zero-point expansion.", "In our tests on crystals of molecules, so narrow a gap in r²SCAN+rVV10 was typically 40 to 50% narrower than HSE06's."]}, "run_times": {"this_property": ["r²SCAN+rVV10 single point with electric field gradients (78 atoms, 63 k-points): 37 s on 16 vCPUs (Intel Xeon).", "r²SCAN+rVV10 single point (78 atoms, 63 k-points): 1.7 min on 16 vCPUs (Intel Xeon).", "Together these used 37 vCPU-minutes."]}}